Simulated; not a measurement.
{"formula": "Mg3Ag6Ga2", "space_group": "C2/m", "property": "plasma frequency and Fermi velocity", "method": {"name": "r²SCAN", "program": "The DFT code and BoltzTraP2 26.3.1", "known_error": "In our tests on 28 metals, its plasma frequencies missed the measured ones by 13% in the median and were mostly too high, most of all in the magnets Fe and FeSn, at 1.7 and 2.6 times the measured."}, "notes": ["BoltzTraP2 interpolated the bands from 823 irreducible k-points. The sums over the Fermi surface are at 300 K, without spin–orbit coupling. The plasma frequency is Drude's, unscreened. All electrons are taken to have one mean free path λ, which isn't calculated. Correlations that make electrons heavier are left out."], "values": {"plasma_frequency_eV": 5.57, "rms_fermi_velocity_1e5_m_per_s": 9.34, "resistivity_times_mean_free_path_1e-16_ohm_m2": 15.6, "lowest_plasma_frequency_eV": 5.42, "highest_plasma_frequency_eV": 5.81, "resistivity_times_mean_free_path_along_best_axis_1e-16_ohm_m2": 14.5, "resistivity_times_mean_free_path_along_worst_axis_1e-16_ohm_m2": 16.9}, "structure": {"cell": {"a": 5.616, "b": 8.51, "c": 8.665, "beta": 106.21}, "sites": [["Mg", "2a", 0, 0, 0], ["Mg", "4i", 0.2698, 0, 0.3561], ["Ag", "4h", 0, 0.2086, 0.5], ["Ag", "8j", 0.0791, 0.2753, 0.8436], ["Ga", "4i", 0.2588, 0, 0.7305]], "relaxed_in": "r²SCAN", "starting_structure": "a calculated one from the Alexandria database"}, "ground_state": {"method": "r²SCAN", "program": "dft", "energy_above_hull_meV_per_atom": 70, "magnetic_order": "none"}, "notes_on_the_results": {"notes": ["The plasma frequency is 5.81 eV at 12° from [101], 5.48 along b and 5.42 at 13° from [10−1], with a root mean square of 5.57. On their own k-mesh, these sums have 0.25 states per eV and atom at the Fermi level.", "The resistivity times λ is 14.5 × 10⁻¹⁶ Ω m² at 22° from [101], 15.6 along b and 16.9 at 3° from [10−1], with a harmonic mean of 15.6."]}, "run_times": {"this_property": ["r²SCAN single point with band energies, 5 runs (11 atoms, 252 k-points): from 14 s (bands at 320 k-points) to 56 s (bands at 823 k-points) on 16 vCPUs, summing to 2.5 min.", "BoltzTraP2, band interpolation and Boltzmann transport, 3 runs (11 atoms, 5 bands): from 11 s (114 irreducible k-points) to 14 s (823 irreducible k-points) on 4 vCPUs (Intel Xeon), summing to 37 s.", "Together these used 42 vCPU-minutes."]}}